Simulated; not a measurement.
{"title": "Si₂Cl₆(g) → SiCl₃* + SiCl₃*, at the two atoms of one dimer (bare Si and bare Si) on otherwise H-covered Si(001)-2×1", "sort": "dissociative adsorption", "process": "epitaxy on Si from the vapour, or its doping, pretreatment or contamination", "equation": "Si₂Cl₆(g) → SiCl₃* + SiCl₃*", "surface": "H-covered Si(001)-2×1: rows of dimers, eight to a cell. Each dangling bond bears H, except at the reacting site. The site is the two atoms of one dimer (Si and Si), which are bare. What it costs to uncover a site isn't counted. In the equation, * marks a group on the surface.", "molecules": ["hexachlorodisilane"], "series": [{"series": "dissociative adsorption, as the reaction changes (crystal: Si; face: (001)-2×1; cover of the other sites: H; at the two atoms of one dimer (bare Si and bare Si))", "what_changes": "the reaction", "here": "Si₂Cl₆(g) → SiCl₃* + SiCl₃*"}, {"series": "dissociative adsorption, as the crystal changes (reaction: Si₂Cl₆(g) → SiCl₃* + SiCl₃*; face: (001)-2×1; cover of the other sites: H; site: the two atoms of one dimer)", "what_changes": "the crystal", "here": "Si, at the two atoms of one dimer (bare Si and bare Si)"}, {"series": "dissociative adsorption, as the face changes (reaction: Si₂Cl₆(g) → SiCl₃* + SiCl₃*; crystal: Si; cover of the other sites: H)", "what_changes": "the face", "here": "(001)-2×1, at the two atoms of one dimer (bare Si and bare Si)"}, {"series": "dissociative adsorption, as the cover of the other sites changes (reaction: Si₂Cl₆(g) → SiCl₃* + SiCl₃*; crystal: Si; face: (001)-2×1; at the two atoms of one dimer (bare Si and bare Si))", "what_changes": "the cover of the other sites", "here": "H"}, {"series": "dissociative adsorption, as the site changes (reaction: Si₂Cl₆(g) → SiCl₃* + SiCl₃*; crystal: Si; face: (001)-2×1; cover of the other sites: H)", "what_changes": "the site", "here": "at the two atoms of one dimer (bare Si and bare Si)"}], "method": {"slab": "The slab has 7 atomic layers, and was built at the bulk's r²SCAN+rVV10 lattice constants. Its lowest two layers are held, as is the underside's ending of H. The top's reconstruction and cover were chosen, and weren't tested against others. For this record DFT relaxed all but the 64 held atoms of the slab's 158 (Si₁₁₂H₄₆), in a periodic cell of 15.37 by 15.37 Å at 90° (2.36 nm²) that is 27.5 Å high.", "dft": "Plane-wave PAW DFT in our DFT code, with a cutoff of 510 eV (around which the plane waves fade out), the single k-point (0.25, 0.25), Gaussian smearing of 0.02 eV and a dipole correction. Each gas is one molecule in a box, at the same cutoff. Structures were converged on r²SCAN+rVV10's own forces, to 0.03 eV/Å unless a doubt says otherwise, by our optimiser, in which a learned potential only chooses the next point. Each energy is then a single point with a search for lower electronic states, magnetic ones included. The values in HSE06-D3(BJ), rev-vdW-DF2 and RPBE are such single points on r²SCAN+rVV10's structures, and not those methods' own minima or saddles. RPBE has no dispersion term, so can put a state that dispersion binds, as it does a large adsorbed molecule, far too high.", "search": "Paths were searched with the potential PET-MAD (PET-MAD-S 1.6, learned from r²SCAN without spin), with D3(BJ) added. From 2 choices of reacting atoms it relaxed 298 poses with the bonds half made, tried to climb from 20 of them to saddles, and drove the bonds from 78 other starts, and found 2 paths, repeats included. 2 of the lowest paths were then tried in DFT. A path, or another reaction altogether, may exist.", "zero_point_terms": "They are harmonic, from the vibrations of 14 atoms at and around the reacting bonds, with all the others held. Each is for r²SCAN+rVV10's own states, and needn't suit a method whose value is between others.", "warnings": "The optimiser's points go through the program's interface for dynamics, which can warn of a trajectory's energy whenever the search jumps to an unrelated structure. A real change of electronic state at a given structure shows against its single point, and is then listed as a doubt."}, "known_errors": ["This sort of step missed our check against measurements. Against 3 measured activation energies of hydrides' and HCl's sticking on Si(001) and Ge(001), with zero-point terms added and the lowest of our mechanisms for each, r²SCAN+rVV10 was off by 0.33 eV on average (98% of their mean size), and too low in each. On the same structures the error was 0.26 eV (77%) in HSE06-D3(BJ), 0.21 eV (62%) in rev-vdW-DF2, 0.19 eV (57%) in RPBE. An apparent activation energy of sticking is only a rough measure of the saddle's energy from the gas.", "In 94 random steps of this kind, a second search with two to four times the tries found a path more than 0.1 eV lower, or one with no barrier, in 6, where barriers averaged 1.0 eV. Six slower ones hadn't ended, and neither search can find a mechanism that wasn't among its routes.", "On our structures, mostly of non-metals, VASP's single points repeated 133 of r²SCAN+rVV10's barriers to 0.008 eV on average (1% of their mean size), and 159 reaction energies to 0.012 eV (1%). A finer k-mesh moved such values by under 0.01 eV on average (under 1%), and by 0.17 eV at most.", "Energies are electronic ones, extrapolated to no smearing, with no zero-point, thermal or entropy terms and no spin–orbit coupling. They hold for this slab and coverage, and the slab's size wasn't varied for this case."], "doubts": ["Some of these results are doubtful; see the notes after them."], "reacting_bonds": {"where_the_product's_search_began": "SiCl₃ goes to a surface Si atom and SiCl₃ to the other", "bonds_to_form": ["Si159–Si12", "Si160–Si11"], "bonds_to_break": ["Si159–Si160"]}, "outcome": "No path for this step was found, so the barrier is unknown. One search ended thus: “It reacted in another way first.” The product is the lowest that a separate search with the potential found, relaxed by DFT.", "values": [{"quantity": "barrier", "definition": "No path was found.", "eV": null}, {"quantity": "adsorption energy", "definition": "The energy of the adsorbed complex less that of the reactants apart. It's negative where the gas binds, before it reacts. Only places near the reacting sites were searched.", "eV": {"r²SCAN+rVV10": -0.51, "HSE06-D3(BJ)": -0.83, "rev-vdW-DF2": -0.52, "RPBE": 0.63}, "agreement": "The slab's 3 methods with dispersion agree on the sign, and span 0.32 eV, or 63% of r²SCAN+rVV10's value. RPBE, without dispersion, has the opposite sign to r²SCAN+rVV10.", "zero_point_term_to_add_eV": {"r²SCAN+rVV10": 0.01}}, {"quantity": "reaction energy", "definition": "The energy of the surface after the step less that of the reactants apart. It's negative where the step releases energy.", "eV": {"r²SCAN+rVV10": -3.0, "HSE06-D3(BJ)": -3.36, "rev-vdW-DF2": -2.81, "RPBE": -1.31}, "agreement": "The slab's 3 methods with dispersion agree on the sign, and span 0.55 eV, or 18% of r²SCAN+rVV10's value. RPBE, without dispersion, has the same sign as r²SCAN+rVV10.", "zero_point_term_to_add_eV": {"r²SCAN+rVV10": 0.04}}], "notes": ["HSE06-D3(BJ)'s values are less sure, since the program warned of the surface before the step and the adsorbed complex (dispersion reference change)."], "states": {"about": "All of these are r²SCAN+rVV10's, unless a key names another method. An atom's number is its place in the cell, and a bonded neighbour is any atom within about 1.3 times the sum of the covalent radii, which at a saddle can be a mere contact. Energies count from the surface before the step, with any arriving gas far away. Bader's charges are left out where their basins were doubtful, and on a slab with covalent bonds between like atoms, where their signs can mislead. Löwdin's are on another scale, and are too positive by the electrons that their orbitals miss, as their mean shows. A slab's gap and edges are those of the whole thin slab at its k-points, surface states and underside included, so they aren't the material's own. Those points omit Γ, so they can overstate even the slab's gap, and serve only to compare states. Where a molecule has no bound empty level, its LUMO is a state of its box. The dipole is the whole cell's, and is positive where its positive end is on top.", "in_order": [{"state": "the surface before the step", "is": "a minimum", "bonded_neighbours_Å": {"Si11": "Si12 2.30, Si23 2.38, Si27 2.38", "Si12": "Si11 2.30, Si28 2.33, Si24 2.33"}, "loewdin_charges_e": {"Si11": -0.14, "Si12": 0.22, "mean of all atoms": 0.04}, "gap_eV": {"r²SCAN+rVV10": 1.17, "HSE06-D3(BJ)": 1.56}, "band_edges_from_the_vacuum_eV": {"r²SCAN+rVV10": {"highest_filled": -5.15, "lowest_empty": -3.97}, "HSE06-D3(BJ)": {"highest_filled": -5.33, "lowest_empty": -3.77}}, "dipole_e_Å": 0.14}, {"state": "the arriving gas", "is": "a molecule of Si₂Cl₆", "lengths_Å": {"Si159–Si160": 2.33}, "bonded_neighbours_Å": {"Si159": "Cl164 2.03, Cl166 2.03, Cl165 2.03, Si160 2.33", "Si160": "Cl161 2.03, Cl162 2.03, Cl163 2.03, Si159 2.33"}, "loewdin_charges_e": {"Si159": 0.91, "Si160": 0.91, "mean of all atoms": 0.08}, "homo_lumo_gap_eV": {"r²SCAN+rVV10": 6.07, "HSE06-D3(BJ)": 6.81}}, {"state": "the adsorbed complex", "is": "a minimum off the path, the lowest that was found with the gas whole, which may lie at another site", "energy_eV": -0.51, "lengths_Å": {"Si159–Si160": 2.36, "Si160–Si11": 3.53, "Si159–Si11": 3.57}, "bonded_neighbours_Å": {"Si11": "Si12 2.31, Si27 2.38, Si23 2.38", "Si159": "Cl164 2.04, Cl165 2.04, Cl166 2.05, Si160 2.36", "Si160": "Cl161 2.04, Cl162 2.04, Cl163 2.05, Si159 2.36"}, "loewdin_charges_e": {"Si11": -0.18, "Si159": 0.88, "Si160": 0.87, "mean of all atoms": 0.04}, "gap_eV": {"r²SCAN+rVV10": 1.09, "HSE06-D3(BJ)": 1.5}, "dipole_e_Å": -0.08}, {"state": "the surface after the step", "is": "a minimum", "energy_eV": -3.0, "lengths_Å": {"Si159–Si12": 2.34, "Si160–Si11": 2.34, "Si159–Si160": 4.37}, "bonded_neighbours_Å": {"Si11": "Si160 2.34, Si23 2.36, Si27 2.37, Si12 2.41", "Si12": "Si159 2.34, Si28 2.36, Si24 2.37, Si11 2.41", "Si159": "Cl165 2.04, Cl164 2.05, Cl166 2.06, Si12 2.34", "Si160": "Cl163 2.04, Cl162 2.05, Cl161 2.06, Si11 2.34"}, "loewdin_charges_e": {"Si11": -0.01, "Si12": -0.01, "Si159": 0.91, "Si160": 0.91, "mean of all atoms": 0.04}, "gap_eV": {"r²SCAN+rVV10": 1.96, "HSE06-D3(BJ)": 2.42}, "band_edges_from_the_vacuum_eV": {"r²SCAN+rVV10": {"highest_filled": -5.62, "lowest_empty": -3.66}, "HSE06-D3(BJ)": {"highest_filled": -5.89, "lowest_empty": -3.47}}, "dipole_e_Å": -0.12}]}, "structures": {"about": "Positions in Å of the reacting groups and the atoms that hold them, with the vacuum along +z. The slab is periodic in its plane, so two bonded atoms may be printed a cell apart. The minima and saddles are r²SCAN+rVV10's.", "the surface before the step": "Si11 8.26 7.69 15.19; Si12 10.46 7.69 14.53; Si23 7.80 5.81 13.80; Si24 11.43 5.71 13.77; Si27 7.80 9.57 13.80; Si28 11.43 9.66 13.77", "the surface after the step": "Si11 8.40 7.67 14.97; Si12 10.82 7.71 14.97; Si23 7.82 5.74 13.75; Si24 11.44 5.76 13.79; Si27 7.77 9.62 13.79; Si28 11.40 9.64 13.75; Si159 11.75 8.12 17.08; Si160 7.47 7.25 17.08; Cl161 5.82 6.04 16.85; Cl162 8.76 6.17 18.25; Cl163 6.83 8.91 18.09; Cl164 10.47 9.20 18.25; Cl165 12.40 6.46 18.08; Cl166 13.40 9.34 16.84"}, "notes_on_the_results": {"doubts": ["One of the potential's lowest adsorbed complexes reacted as DFT relaxed it, by this step or another, so there may be a way with no barrier, or a deeper well before the saddle."]}, "run_times": ["relaxations with the learned potential PET-MAD and D3(BJ) (158 atoms): 36 s on 8 vCPUs (Intel Xeon).", "search for the step's paths with the learned potential PET-MAD and D3(BJ), 2 runs (166 atoms): 6,962 to 27,370 s each on 16 vCPUs (AMD EPYC).", "r²SCAN+rVV10 relaxation in our DFT code, with the learned potential PET-MAD choosing the steps, 6 runs (158 to 166 atoms): 50 to 268 s each on 16 vCPUs (AMD EPYC).", "r²SCAN+rVV10 single point in our DFT code, with a search for lower electronic states, 6 runs (158 to 166 atoms): 92 to 327 s each on 16 vCPUs (AMD EPYC, Intel Xeon).", "r²SCAN+rVV10 relaxation of a molecule in our DFT code, with the learned potential PET-MAD choosing the steps (8 atoms): 15 s on 8 vCPUs (AMD EPYC).", "r²SCAN+rVV10 single point of a molecule in our DFT code, with a search for lower electronic states (8 atoms): 18 s on 8 vCPUs (AMD EPYC).", "r²SCAN+rVV10 search for saddles and their ends in our DFT code, with the learned potential PET-MAD choosing the steps, 2 runs (166 atoms): 782 to 10,613 s each on 16 vCPUs (AMD EPYC).", "search for the lowest product with the learned potential PET-MAD and D3(BJ) (166 atoms): 285 s on 16 vCPUs (AMD EPYC).", "rev-vdW-DF2 single point of a molecule in our DFT code, with a search for lower electronic states (8 atoms): 18 s on 8 vCPUs (AMD EPYC).", "RPBE single point of a molecule in our DFT code, with a search for lower electronic states (8 atoms): 8 s on 8 vCPUs (AMD EPYC).", "HSE06-D3(BJ) single point of a molecule in our DFT code, with a search for lower electronic states (8 atoms): 22 s on 8 vCPUs (AMD EPYC).", "rev-vdW-DF2 single point in our DFT code, with a search for lower electronic states, 4 runs (158 to 166 atoms): 67 to 123 s each on 16 vCPUs (AMD EPYC).", "RPBE single point in our DFT code, with a search for lower electronic states, 4 runs (158 to 166 atoms): 54 to 94 s each on 16 vCPUs (AMD EPYC).", "HSE06-D3(BJ) single point in our DFT code, with a search for lower electronic states, 4 runs (158 to 166 atoms): 22 to 26 s each on one H200.", "r²SCAN+rVV10 force constants by finite differences in our DFT code, 4 runs (158 to 166 atoms): 352 to 1,738 s each on 16 vCPUs (AMD EPYC).", "r²SCAN+rVV10 force constants by finite differences in our DFT code (8 atoms): 120 s on 8 vCPUs (AMD EPYC).", "ωB97M-V single point in our DFT code, with a search for lower electronic states (166 atoms): 84 s on one H200."]}